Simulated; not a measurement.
{"formula": "La2Mg4CuAu", "space_group": "Amm2", "property": "orbital make-up of the electronic states", "method": {"name": "r²SCAN, with Löwdin's projections of the states", "program": "our DFT code", "known_error": "In our tests on 61 crystals, our DFT code and VASP agreed within 0.05 eV on a centre and 1 point on a share nine times in ten, but another choice of orbitals often changes a share by 10 to 60% of itself, and typically moves a centre by 0.1 eV, or by 0.3 for an early metal's d and 0.7 for a metal's p."}, "notes": ["Our DFT code projects the states on free atoms' orbitals, made orthogonal by Löwdin's method, and our own script averages over energy, so counts and shares are approximate.", "A shell's centre is the mean energy of the middle 80% of its filled states, over all its element's atoms, and its marks are the means around their 10% and 90% points. Its count includes its share of the bonds, so a formally empty shell has one too.", "Energies are from the Fermi level, and states are counted down to −12 eV, or −17 for La 5d. A shell may have gaps between its marks, so its centre is a mean and needn't be a level. Weight in a distant band can pull a mark far out, and the centre too.", "Densities of states are of both spins, and are converged to about 5%, except beside narrow peaks and in dips. Those at the Fermi level are averaged over about 0.1 eV, so beside a steep edge they take in its tail.", "The rest of the states lies in shells that aren't named, such as most elements' outer s, or in no orbital, as between the atoms. Most metals' empty p shells aren't projected on, so their neighbours' counts and shares take in part of that weight.", "The d shell of La is wide enough to take in part of the neighbours' states, so its weight in the filled states and at the Fermi level can be too high.", "The f shell of La is empty in the free atom, so its count is mixed in from other states, and its weight in the filled states and at the Fermi level depends much on the projection.", "These states are calculated without spin–orbit coupling, which would split Au 5d."], "values": {"filled_shells": {"La 5d": {"electrons_per_atom": 2.8, "centre_eV": -1.7, "lower_mark_eV": -4.6, "upper_mark_eV": -0.3}, "La 4f": {"electrons_per_atom": 0.2, "centre_eV": -1.34, "lower_mark_eV": -4.5, "upper_mark_eV": -0.2}, "Cu 3d": {"electrons_per_atom": 9.8, "centre_eV": -3.23, "lower_mark_eV": -3.5, "upper_mark_eV": -2.9}, "Au 5d": {"electrons_per_atom": 9.7, "centre_eV": -5.31, "lower_mark_eV": -5.6, "upper_mark_eV": -4.8}}, "states_at_the_fermi_level_per_eV_per_atom": 0.56, "mean_states_per_eV_per_atom_in_ranges_from_the_fermi_level": {"−1.5 to 0 eV": 0.53, "−0.3 to 0 eV": 0.51, "0 to 0.3 eV": 0.62, "0 to 1.5 eV": 0.81}, "shares_at_the_fermi_level_percent": {"La 5d": 55, "La 4f": 5, "Cu 3d": 1, "Au 5d": 1, "the rest": 39}, "states_at_the_fermi_level_per_eV_per_atom_of_its_element": {"La 5d": 1.22, "La 4f": 0.11, "Cu 3d": 0.048, "Au 5d": 0.04}}, "structure": {"cell": {"a": 8.145, "b": 4.548, "c": 10.414}, "sites": [["La", "2a", 0, 0, 0], ["La", "2b", 0.5, 0, 0.1117], ["Mg", "4c", 0.1909, 0, 0.707], ["Mg", "4c", 0.3014, 0, 0.401], ["Cu", "2a", 0, 0, 0.2852], ["Au", "2b", 0.5, 0, 0.823]], "relaxed_in": "r²SCAN", "starting_structure": "a calculated one from the Open Quantum Materials Database"}, "ground_state": {"method": "r²SCAN", "program": "our DFT code", "energy_above_hull_meV_per_atom": 3, "magnetic_order": "none"}, "notes_on_the_results": {"notes": ["Within 1.5 eV of the Fermi level the density of states, per eV and atom and averaged over about 0.1 eV, is highest (1.33) at the upper end of that range. Within 1.5 eV of the Fermi level it is lowest (0.33) at +0.75 eV."]}, "run_times": {"this_property": ["Our DFT code, r²SCAN single point with density of states (8 atoms, 405 k-points, 2,048-point k-mesh for the density of states): 51 s on 16 vCPUs (AMD EPYC)."]}}